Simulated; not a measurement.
{"title": "N in place of Si, by its depth in Si(001)-2×1, strained by −3.0% in its plane", "sort": "surface segregation", "process": "epitaxy on Si from the vapour, or its doping, pretreatment or contamination", "equation": "N (deep) + Si (shallow) → N (shallow) + Si (deep)", "surface": "Si(001)-2×1, strained by −3.0% in its plane: rows of dimers, eight to a cell. It is clean.", "series": [{"series": "surface segregation, as the dopant changes (crystal: Si; face: (001)-2×1; cover: none; strain: strained by −3.0% in its plane)", "what_changes": "the dopant", "here": "N"}, {"series": "surface segregation, as the strain changes (dopant: N; crystal: Si; face: (001)-2×1; cover: none)", "what_changes": "the strain", "here": "strained by −3.0% in its plane"}, {"series": "surface segregation, as the crystal changes (dopant: N; face: (001)-2×1; cover: none; strain: strained by −3.0% in its plane)", "what_changes": "the crystal", "here": "Si"}, {"series": "surface segregation, as the cover changes (dopant: N; crystal: Si; face: (001)-2×1; strain: strained by −3.0% in its plane)", "what_changes": "the cover", "here": "none"}], "method": {"slab": "The slab has 14 atomic layers, and was built, before its strain, at the bulk's r²SCAN+rVV10 lattice constants. Its lowest two layers are held, as is the underside's ending of H. The top's reconstruction and cover were chosen, and weren't tested against others. The dopant was relaxed from the lattice's sites, and from those with four neighbours in the lattice also with one bond stretched. No other form, such as an interstitial, was searched for. For this record DFT relaxed all but the 64 held atoms of the slab's 256 (Si₂₂₃NH₃₂), in a periodic cell of 14.91 by 14.91 Å at 90° (2.22 nm²) that is 32.5 Å high.", "dft": "Plane-wave PAW DFT in our DFT code, with a cutoff of 510 eV (around which the plane waves fade out), the single k-point (0.25, 0.25), Gaussian smearing of 0.02 eV and a dipole correction. Structures were converged on r²SCAN+rVV10's own forces, to 0.03 eV/Å unless a doubt says otherwise, by our optimiser, in which a learned potential only chooses the next point. Each energy is then a single point with a search for lower electronic states, magnetic ones included. The values in HSE06-D3(BJ), rev-vdW-DF2 and RPBE are such single points on r²SCAN+rVV10's structures, and not those methods' own minima or saddles. RPBE has no dispersion term, so can put a state that dispersion binds, as it does a large adsorbed molecule, far too high.", "search": "Each slab was relaxed by DFT from the built lattice, with no search for rebuilt forms, so a lower form may exist.", "warnings": "The optimiser's points go through the program's interface for dynamics, which can warn of a trajectory's energy whenever the search jumps to an unrelated structure. A real change of electronic state at a given structure shows against its single point, and is then listed as a doubt."}, "known_errors": ["This sort of step missed our check against measurements. Against 6 measured segregation enthalpies on Si(001) and Ge(001), r²SCAN+rVV10 was off by 0.29 eV on average (53% of their mean size), and too low in 4. On the same structures the error was 0.30 eV (53%) in HSE06-D3(BJ), 0.26 eV (47%) in rev-vdW-DF2, 0.28 eV (51%) in RPBE. Of 9 differences over 0.3 eV between those cases, r²SCAN+rVV10 had the right sign in 8, and was off by 0.39 eV (72%) on average. The references are all one laboratory's, from growth that may not have reached equilibrium, and no compound was checked.", "On our structures, mostly of non-metals, VASP's single points repeated 133 of r²SCAN+rVV10's barriers to 0.008 eV on average (1% of their mean size), and 159 reaction energies to 0.012 eV (1%). A finer k-mesh moved such values by under 0.01 eV on average (under 1%), and by 0.17 eV at most.", "Segregation energies can depend more on the k-mesh than that average, where the dopant gives a carrier. A dopant can also give its carrier to the surface's own states, and its energy then needn't have levelled off by the deep reference's layer.", "Energies are electronic ones, extrapolated to no smearing, with no zero-point, thermal or entropy terms and no spin–orbit coupling. They hold for this slab and coverage, and the slab's size wasn't varied for this case."], "doubts": ["Some of these results are doubtful; see the notes after them."], "values": [{"quantity": "segregation energy to the top atomic layer", "definition": "The neutral slab's energy with the N atom there, less that with it in the ninth atomic layer, so it's negative where the shallower site is favoured. There is one N atom to 222 Å² of the face, so neither state is the dilute bulk's. A state whose carrier was spread out was also relaxed from the structure and moments of one in which it's trapped.", "eV": {"r²SCAN+rVV10": -2.2, "HSE06-D3(BJ)": -2.12, "rev-vdW-DF2": -1.94, "RPBE": -1.91}, "agreement": "The slab's 3 methods with dispersion agree on the sign, and span 0.26 eV, or 12% of r²SCAN+rVV10's value. RPBE, without dispersion, has the same sign as r²SCAN+rVV10."}, {"quantity": "segregation energy to the second atomic layer", "definition": "As for the value before, at this site.", "eV": {"r²SCAN+rVV10": -0.94, "HSE06-D3(BJ)": -0.86, "rev-vdW-DF2": -0.92, "RPBE": -0.88}, "agreement": "The slab's 3 methods with dispersion agree on the sign, and span 0.08 eV, or 9% of r²SCAN+rVV10's value. RPBE, without dispersion, has the same sign as r²SCAN+rVV10."}, {"quantity": "segregation energy to the third atomic layer (between the dimer rows)", "definition": "As for the value before, at this site.", "eV": {"r²SCAN+rVV10": 0.07, "HSE06-D3(BJ)": 0.22, "rev-vdW-DF2": 0.04, "RPBE": -0.01}, "agreement": "The slab's 3 methods with dispersion agree on the sign, and span 0.18 eV."}, {"quantity": "segregation energy to the third atomic layer (under a dimer row)", "definition": "As for the value before, at this site.", "eV": {"r²SCAN+rVV10": -1.33, "HSE06-D3(BJ)": -1.26, "rev-vdW-DF2": -1.31, "RPBE": -1.21}, "agreement": "The slab's 3 methods with dispersion agree on the sign, and span 0.07 eV, or 5% of r²SCAN+rVV10's value. RPBE, without dispersion, has the same sign as r²SCAN+rVV10."}, {"quantity": "segregation energy to the fourth atomic layer (between the dimer rows)", "definition": "As for the value before, at this site.", "eV": {"r²SCAN+rVV10": -0.01, "HSE06-D3(BJ)": 0.1, "rev-vdW-DF2": -0.03, "RPBE": -0.07}, "agreement": "The slab's 3 methods with dispersion lie on both sides of zero, and span 0.13 eV."}, {"quantity": "segregation energy to the fourth atomic layer (under a dimer row)", "definition": "As for the value before, at this site.", "eV": {"r²SCAN+rVV10": -1.41, "HSE06-D3(BJ)": -1.15, "rev-vdW-DF2": -1.16, "RPBE": -1.21}, "agreement": "The slab's 3 methods with dispersion agree on the sign, and span 0.26 eV, or 18% of r²SCAN+rVV10's value. RPBE, without dispersion, has the same sign as r²SCAN+rVV10."}, {"quantity": "segregation energy to the sixth atomic layer", "definition": "As for the value before, at this site.", "eV": {"r²SCAN+rVV10": -0.03, "HSE06-D3(BJ)": 0.07, "rev-vdW-DF2": -0.17, "RPBE": -0.11}, "agreement": "The slab's 3 methods with dispersion disagree on the sign, and span 0.24 eV."}], "notes": ["HSE06-D3(BJ)'s values are less sure, since the program warned of the state “N in the top atomic layer”, the state “N in the second atomic layer”, the state “N in the third atomic layer (between the dimer rows)”, the state “N in the third atomic layer (under a dimer row)”, the state “N in the fourth atomic layer (between the dimer rows)”, the state “N in the fourth atomic layer (under a dimer row)”, the state “N in the sixth atomic layer” and the state “N in the ninth atomic layer” (dispersion reference change, gap may close)."], "states": {"about": "All of these are r²SCAN+rVV10's, unless a key names another method. An atom's number is its place in the cell, and a bonded neighbour is any atom within about 1.3 times the sum of the covalent radii, which at a saddle can be a mere contact. Bader's charges are left out where their basins were doubtful, and on a slab with covalent bonds between like atoms, where their signs can mislead. Löwdin's are on another scale, and are too positive by the electrons that their orbitals miss, as their mean shows. Atoms' moments are Hirshfeld's. A slab's gap and edges are those of the whole thin slab at its k-points, surface states and underside included, so they aren't the material's own. Those points omit Γ, so they can overstate even the slab's gap, and serve only to compare states. The dipole is the whole cell's, and is positive where its positive end is on top.", "each": [{"state": "N in the top atomic layer", "formula": "Si₂₂₃NH₃₂", "forms_relaxed_by_dft": 2, "bonded_neighbours_Å": {"N11": "Si12 1.78, Si23 1.81, Si27 1.81"}, "loewdin_charges_e": {"N11": -0.87, "mean of all atoms": 0.04}, "moments_muB": {"cell": 1.0, "Si12": 0.52}, "gap_eV": {"r²SCAN+rVV10": 0.65, "HSE06-D3(BJ)": 1.03}, "band_edges_from_the_vacuum_eV": {"r²SCAN+rVV10": {"highest_filled": -5.21, "lowest_empty": -4.56}, "HSE06-D3(BJ)": {"highest_filled": -5.4, "lowest_empty": -4.37}}, "dipole_e_Å": -0.24, "positions_Å": "N11 8.18 7.46 24.22; Si12 9.92 7.46 24.64; Si23 7.66 5.83 23.62; Si27 7.66 9.08 23.62"}, {"state": "N in the second atomic layer", "formula": "Si₂₂₃NH₃₂", "forms_relaxed_by_dft": 5, "bonded_neighbours_Å": {"N23": "Si7 1.76, Si38 1.83, Si39 1.83"}, "loewdin_charges_e": {"N23": -0.86, "mean of all atoms": 0.04}, "moments_muB": {"cell": 1.0, "Si12": 0.3, "Si11": 0.27}, "gap_eV": {"r²SCAN+rVV10": 0.55, "HSE06-D3(BJ)": 0.84}, "band_edges_from_the_vacuum_eV": {"r²SCAN+rVV10": {"highest_filled": -5.14, "lowest_empty": -4.6}, "HSE06-D3(BJ)": {"highest_filled": -5.23, "lowest_empty": -4.39}}, "dipole_e_Å": -0.32, "positions_Å": "Si7 8.21 3.89 24.04; N23 7.63 5.21 23.04; Si38 5.95 5.46 22.37; Si39 9.15 5.64 22.11"}, {"state": "N in the third atomic layer (between the dimer rows)", "formula": "Si₂₂₃NH₃₂", "forms_relaxed_by_dft": 3, "bonded_neighbours_Å": {"N38": "Si58 1.81, Si54 1.81, Si22 1.82"}, "loewdin_charges_e": {"N38": -0.87, "mean of all atoms": 0.04}, "moments_muB": {"cell": 1.0, "Si23": 0.42}, "gap_eV": {"r²SCAN+rVV10": 0.63, "HSE06-D3(BJ)": 0.99}, "band_edges_from_the_vacuum_eV": {"r²SCAN+rVV10": {"highest_filled": -5.25, "lowest_empty": -4.62}, "HSE06-D3(BJ)": {"highest_filled": -5.43, "lowest_empty": -4.44}}, "dipole_e_Å": -0.29, "positions_Å": "Si22 3.86 5.61 23.09; N38 5.21 5.58 21.88; Si54 5.49 4.00 21.04; Si58 5.51 7.14 21.02"}, {"state": "N in the third atomic layer (under a dimer row)", "formula": "Si₂₂₃NH₃₂", "forms_relaxed_by_dft": 3, "bonded_neighbours_Å": {"N39": "Si55 1.88, Si59 1.88, Si23 1.97, Si24 1.98"}, "loewdin_charges_e": {"N39": -0.79, "mean of all atoms": 0.04}, "moments_muB": {"cell": 1.0, "Si3": 0.17, "Si16": 0.17}, "gap_eV": {"r²SCAN+rVV10": 0.2, "HSE06-D3(BJ)": 0.34}, "band_edges_from_the_vacuum_eV": {"r²SCAN+rVV10": {"highest_filled": -4.76, "lowest_empty": -4.56}, "HSE06-D3(BJ)": {"highest_filled": -4.71, "lowest_empty": -4.37}}, "dipole_e_Å": -0.35, "positions_Å": "Si23 7.84 5.55 23.17; Si24 10.80 5.63 23.17; N39 9.32 5.59 21.87; Si55 9.33 3.99 20.88; Si59 9.31 7.20 20.88"}, {"state": "N in the fourth atomic layer (between the dimer rows)", "formula": "Si₂₂₃NH₃₂", "forms_relaxed_by_dft": 3, "bonded_neighbours_Å": {"N58": "Si74 1.81, Si75 1.81, Si42 1.83"}, "loewdin_charges_e": {"N58": -0.88, "mean of all atoms": 0.04}, "moments_muB": {"cell": 1.0, "Si38": 0.44}, "gap_eV": {"r²SCAN+rVV10": 0.61, "HSE06-D3(BJ)": 0.94}, "band_edges_from_the_vacuum_eV": {"r²SCAN+rVV10": {"highest_filled": -5.25, "lowest_empty": -4.64}, "HSE06-D3(BJ)": {"highest_filled": -5.4, "lowest_empty": -4.45}}, "dipole_e_Å": -0.31, "positions_Å": "Si42 5.59 8.94 21.92; N58 5.59 7.79 20.50; Si74 4.06 7.54 19.55; Si75 7.12 7.53 19.56"}, {"state": "N in the fourth atomic layer (under a dimer row)", "formula": "Si₂₂₃NH₃₂", "forms_relaxed_by_dft": 3, "bonded_neighbours_Å": {"N59": "Si75 1.80, Si39 1.80, Si76 1.80"}, "loewdin_charges_e": {"N59": -0.89, "mean of all atoms": 0.04}, "moments_muB": {"cell": 1.0, "Si11": 0.54}, "gap_eV": {"r²SCAN+rVV10": 0.64, "HSE06-D3(BJ)": 0.95}, "band_edges_from_the_vacuum_eV": {"r²SCAN+rVV10": {"highest_filled": -5.19, "lowest_empty": -4.54}, "HSE06-D3(BJ)": {"highest_filled": -5.29, "lowest_empty": -4.34}}, "dipole_e_Å": -0.27, "positions_Å": "Si39 9.32 5.95 21.73; N59 9.32 7.20 20.44; Si75 7.74 7.41 19.59; Si76 10.91 7.40 19.61"}, {"state": "N in the sixth atomic layer", "formula": "Si₂₂₃NH₃₂", "forms_relaxed_by_dft": 4, "bonded_neighbours_Å": {"N87": "Si102 1.96, Si75 1.99, Si71 1.99, Si103 2.00"}, "loewdin_charges_e": {"N87": -0.77, "mean of all atoms": 0.04}, "moments_muB": {"cell": 1.0}, "gap_eV": {"r²SCAN+rVV10": 0.1, "HSE06-D3(BJ)": 0.2}, "band_edges_from_the_vacuum_eV": {"r²SCAN+rVV10": {"highest_filled": -4.73, "lowest_empty": -4.62}, "HSE06-D3(BJ)": {"highest_filled": -4.6, "lowest_empty": -4.4}}, "dipole_e_Å": -0.41, "positions_Å": "Si71 7.39 4.01 19.25; Si75 7.44 7.17 19.24; N87 7.42 5.59 18.04; Si102 5.86 5.58 16.85; Si103 9.06 5.60 16.90"}, {"state": "N in the ninth atomic layer", "formula": "Si₂₂₃NH₃₂", "forms_relaxed_by_dft": 3, "bonded_neighbours_Å": {"N139": "Si155 1.82, Si151 1.82, Si122 1.84"}, "loewdin_charges_e": {"N139": -0.86, "mean of all atoms": 0.04}, "moments_muB": {"cell": 1.0, "Si123": 0.43}, "gap_eV": {"r²SCAN+rVV10": 0.56, "HSE06-D3(BJ)": 0.89}, "band_edges_from_the_vacuum_eV": {"r²SCAN+rVV10": {"highest_filled": -5.15, "lowest_empty": -4.59}, "HSE06-D3(BJ)": {"highest_filled": -5.26, "lowest_empty": -4.37}}, "dipole_e_Å": -0.27, "positions_Å": "Si122 5.90 7.46 14.93; N139 7.11 7.46 13.55; Si151 7.37 5.89 12.65; Si155 7.37 9.02 12.65"}]}, "notes_on_the_results": {"doubts": ["As DFT relaxed the state “N in the fourth atomic layer (under a dimer row)”, Si15–Si43 formed.", "The slab is bonded otherwise in the state “N in the top atomic layer” than in “N in the ninth atomic layer” (Si123–Si139 formed), so the energy between them includes that rebuilding.", "The slab is bonded otherwise in the state “N in the second atomic layer” than in “N in the ninth atomic layer” (Si123–Si139 formed, and Si11–N23 parted), so the energy between them includes that rebuilding.", "The slab is bonded otherwise in the state “N in the third atomic layer (between the dimer rows)” than in “N in the ninth atomic layer” (Si123–Si139 formed, and Si23–N38 parted), so the energy between them includes that rebuilding.", "The slab is bonded otherwise in the state “N in the third atomic layer (under a dimer row)” than in “N in the ninth atomic layer” (Si123–Si139 formed), so the energy between them includes that rebuilding.", "The slab is bonded otherwise in the state “N in the fourth atomic layer (between the dimer rows)” than in “N in the ninth atomic layer” (Si123–Si139 formed, and Si38–N58 parted), so the energy between them includes that rebuilding.", "The slab is bonded otherwise in the state “N in the fourth atomic layer (under a dimer row)” than in “N in the ninth atomic layer” (Si15–Si43 and Si123–Si139 formed, and Si43–N59 parted), so the energy between them includes that rebuilding.", "The slab is bonded otherwise in the state “N in the sixth atomic layer” than in “N in the ninth atomic layer” (Si123–Si139 formed), so the energy between them includes that rebuilding.", "In the state “N in the second atomic layer”, Si11–N23 has opened to 3.03 Å, so the dopant doesn't have all of that site's bonds."]}, "run_times": ["a run of our DFT code that needed more memory, 24 runs (256 atoms): 408 to 3,573 s each on 16 vCPUs (AMD EPYC, Intel Xeon).", "r²SCAN+rVV10 relaxation in our DFT code, with the learned potential PET-MAD choosing the steps, 24 runs (256 atoms): 295 to 3,455 s each on 32 vCPUs (AMD EPYC, Intel Xeon).", "r²SCAN+rVV10 single point in our DFT code, with a search for lower electronic states, 26 runs (256 atoms): 264 to 2,118 s each on 16 vCPUs (AMD EPYC, Intel Xeon, Intel Xeon 6975P-C).", "r²SCAN+rVV10 relaxation in our DFT code, with the learned potential PET-MAD choosing the steps, 2 runs (256 atoms): 1,379 to 2,645 s each on 16 vCPUs (AMD EPYC, Intel Xeon).", "rev-vdW-DF2 single point in our DFT code, with a search for lower electronic states, 8 runs (256 atoms): 197 to 582 s each on 16 vCPUs (AMD EPYC, Intel Xeon).", "RPBE single point in our DFT code, with a search for lower electronic states, 8 runs (256 atoms): 177 to 912 s each on 16 vCPUs (AMD EPYC, Intel Xeon).", "HSE06-D3(BJ) single point in our DFT code, with a search for lower electronic states, 8 runs (256 atoms): 32 to 40 s each on one H100."]}